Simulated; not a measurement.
{"formula": "BaAuZn2P", "space_group": "I4mm", "property": "optical response and colour of a metal", "method": {"name": "r²SCAN", "program": "dft", "known_error": "In our tests on 21 metals, its reflectance near 633 nm missed the measured one by 4 percentage points in the median, but by 19 to 28 in copper, TiN and AuAl₂, and in an earlier test by 38 in VN."}, "notes": ["The spectrum is that of independent particles, without local fields or spin–orbit coupling. The free electrons' damping isn't calculated, but taken as 0.1 eV. The transitions between bands are smeared by 0.1 eV, and their lifetimes, which would smooth peaks and dips, are left out.", "A reflectance is a flat surface's at normal incidence, and the colour is that of its mirror reflection in daylight. They and ε are means over polarisations. The film is free-standing and has that mean ε, and the sunlight is AM1.5G. The sphere is far smaller than the wavelength, and a value for a range is a mean over photon energy.", "r²SCAN puts the filled d bands of Au too high, so any transitions from them begin too low, in a true metal by some tenths of an eV.", "The lowest plasmon is taken as the first energy at which ε₁ rises through zero with an ε₂ under 2, or under 5 if that zero is sharp. The strongest peak of energy loss can lie far higher. Over 8 eV ε₁ often grazes zero, so the plasmon can be many eV wide, and another zero could have counted. Its energy hasn't been tested against measurement."], "values": {"unscreened_plasma_energy_of_free_electrons_eV": 4.11, "least_unscreened_plasma_energy_over_polarisations_eV": 1.88, "polarisation_of_plasmon_and_onset": "across c", "lowest_plasmon_eV": 12.34, "interband_onset_eV": null, "reflectance_percent": {"450 nm": 44, "550 nm": 42, "633 nm": 42, "650 nm": 41}, "permittivity_at_633_nm": {"ε1": 12, "ε2": 16}, "interband_ε2": {"0.5 eV": 11, "0.75 eV": 10, "1 eV": 7.9, "1.25 eV": 6.2, "1.5 eV": 11, "2 eV": 16, "3 eV": 15, "5 eV": 6.4}, "colour_CIELAB": {"L*": 71, "a*": 1, "b*": -2, "C*": 2}, "sunlight_absorbed_by_an_opaque_piece_percent": 53, "daylight_through_a_10_nm_film_percent": 29, "width_of_hyperbolic_range_eV": 0.77, "absorption_of_a_small_sphere_in_water_um2_per_um3": {"400 to 700 nm": 12, "700 to 1350 nm": 10}, "mean_interband_ε2_from_800_to_2500_nm": 9.1}, "structure": {"cell": {"a": 4.353, "c": 11.256}, "sites": [["Ba", "2a", 0, 0, 0], ["Au", "2a", 0, 0, 0.3679], ["Zn", "4b", 0, 0.5, 0.2426], ["P", "2a", 0, 0, 0.6052]], "relaxed_in": "r²SCAN", "starting_structure": "a calculated one from the Open Quantum Materials Database"}, "ground_state": {"method": "r²SCAN", "program": "dft", "energy_above_hull_meV_per_atom": 79, "magnetic_order": "none"}, "notes_on_the_results": {"notes": ["The free electrons' plasma energy is 4.11 eV (4.9 across c and 1.9 along c). The plasmon is given for light polarised across c, where the crystal conducts best. That polarisation's ε₁ first rises through zero at 1.39 eV, but with an ε₂ of 5.1 that is too damped to count as a plasmon. The lowest zero that is sharp, or has little loss, is the plasmon at 12.34 eV.", "Up to 8 eV, the mean ε₂ of the transitions between bands has local peaks of 13 at 0.6 eV and 16 at 2.8 eV. For light polarised across c, the ε₂ of the transitions between bands is already over 1 at 0.3 eV, the lowest energy that is looked at, so no onset is given. A clear window, in which it stays under 1 just above the plasmon, is looked for only where the plasmon lies under 5 eV.", "At 633 nm, by axis, ε is 8.4 + 9.9i across c and 19 + 28i along c. Depending on the polarisation, it reflects 36% across c and 54% along c, a contrast of 18 points.", "Between 0.5 and 5 eV, a small sphere of it in water absorbs with its most prominent peak at 1.27 eV, where its cross-section for each volume is 18 μm² per μm³ and ε is −3.1 + 5.2i for the polarisation that absorbs most. By 5 eV that cross-section has risen further, to 80. The sphere's plasmon needs ε₁ near −3.5 and a small ε₂.", "From 0.42 eV to 1.19 eV the crystal is hyperbolic: ε₁ is negative for one polarisation and positive for another, and in both larger in size than ε₂. The loss matters least at 0.47 eV, where ε is −79 + 36i across c and 12 + 5.0i along c. Its lower end is set by the positive ε₁, and just beyond it ε is 6.3 + 6.6i along c. Its upper end is set by the negative ε₁, and just beyond it ε is −5.3 + 5.5i across c."]}, "run_times": {"this_property": ["r²SCAN single point with independent-particle optics (5 atoms, 576 k-points, 66 bands, k·p interpolation between the k-points): 44 s on 4 vCPUs (AMD EPYC)."]}}